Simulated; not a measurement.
{"formula": "SmRhO3", "space_group": "Pnma", "property": "band gap", "method": {"name": "HSE06, without phonons or spin–orbit coupling", "program": "our DFT code"}, "notes": ["Real 4f levels can lie within the gap, and absorb light below it.", "The remaining notes are on the crystal's structure and ground state.", "Sm is calculated as trivalent, with its 4f electrons held in the core, so their moment and levels are left out. Its PAW file is pslibrary's, regenerated with an added f projector that was set by agreement with VASP.", "Sm's empty 4f level may really lie below the conduction band, and narrow the gap."], "values": {"band_gap_eV": 2.4, "gap_type": "direct", "valence_top_at": "Γ", "conduction_bottom_at": "Γ", "least_direct_gap_eV": 2.4}, "structure": {"cell": {"a": 5.814, "b": 7.701, "c": 5.298}, "sites": [["Sm", "4c", 0.0806, 0.25, 0.4723], ["Rh", "4a", 0, 0, 0], ["O", "4c", 0.4599, 0.25, 0.6184], ["O", "8d", 0.1938, 0.5557, 0.6813]], "relaxed_in": "r²SCAN", "starting_structure": "a measured one from the Crystallography Open Database"}, "ground_state": {"method": "r²SCAN", "program": "our DFT code", "energy_above_hull_meV_per_atom": 0, "band_gap_eV": 1.01, "magnetic_order_without_4f_moments": "none"}, "notes_on_the_results": {"on_the_method": {"known_error": "In our tests on 13 compounds of Ru, Rh or Os without moments, to which it gave under 2.3 eV, HSE06's gap was always wider than the measured one, by 0.35 eV on average."}}, "run_times": {"this_property": ["Our DFT code, HSE06 single point with band energies (20 atoms, 64 k-points, bands at 1 k-point): 2.6 min on 16 vCPUs (AMD EPYC)."]}}